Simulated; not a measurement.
{"material": "Ni(001) on HfO₂(100) (polar orthorhombic hafnia structure)", "family": "metal films on oxides and halides", "design": {"metal": "Ni(001)", "substrate": "o-HfO2(100)"}, "interface": "Ni(001) on HfO₂(100) (polar orthorhombic hafnia structure)", "metal_structure": "fcc", "model": "A clean film on a clean face, at 0 K. It is strained to a common cell with at least six of its atoms to a layer, and never to a smaller one or a multiple of that, even where the two lattices match, so it usually meets the face at many different sites. The work of adhesion is the work to part them, or twice the metal's surface energy if that is less. The contact angle follows from it by the Young–Dupré equation.", "method": "r²SCAN+rVV10 with PAW at 450 eV, in the DFT code. The learned potential PET-MAD searched for the face's reconstruction and the film's placing, and DFT relaxed the lowest that it found, with the ceramic's lower half held and the film's outer layers rigid. There is no dipole correction. Each material's crystal and surface energy, and an insulator's band edges, were calculated once beforehand, and aren't among this design's timed runs.", "check_against_measurements": {"summary": "The work of adhesion was compared with published wetting, mostly read at second hand (Harding 1970, Ogino 1973, Li 1992, Gladkikh 2015, and others). Nearly all is of liquid drops, whose works were divided by 0.78, the median ratio of the liquids' measured tensions to the calculated surface energies. On 46 pairs, changes were 0.73 J/m² off, against 0.84 for predicting none, but changes of substrate alone were no better than predicting none, and Fe, Co and Ni on silica came out about 1 J/m² too low. So the least change is supported only for a change of metal. A single contact angle, fitted to all pairs, does better, at 0.60. Pairs that reacted in the laboratory were left out, though some are allowed here, such as Ti on MgO. The angle was not scored, and the height and the barrier are unchecked. Three pairs that were found later, on Y₂O₃ and BaTiO₃, were missed by 0.4 to 0.6 J/m², and leave those figures nearly as they are. Only 16 of the listed crystals were compared, so the rest are unchecked, as are films of Sb, Bi and compounds.", "properties": {"work of adhesion": {"bar": "missed, with an error in a change of 0.73 J/m² where at most 0.45 was allowed, and 73% of signs right where 80% were needed", "least_change_taken_as_resolved": "0.8 J/m²"}}, "failed": {"a work of adhesion's change between two substrates": "an error in a change of 0.68 J/m², against a bar of 0.45 and 0.60 for predicting no change"}}, "known_limit": "The work to part is the strained film's, while the metal's surface energy is the unstrained one. The contact angle, the cap on the work of adhesion and any interface energy therefore mix the two, and may be biased where the strain changes the film's area by over 5%, as it does in this cell. The size of that bias wasn't calculated.", "warnings": ["The pair was screened for reactions by a potential with no spin, which can miss this metal's."], "work_of_adhesion_J_per_m2": 1.78, "work_to_part_J_per_m2": 1.78, "work_to_part_before_sides_relax_J_per_m2": 2.2, "work_to_part_by_PET_MAD_J_per_m2": 1.31, "given_back_as_sides_relax_J_per_m2": {"film": 0.13, "ceramic": 0.29}, "contact_angle_degrees": 113, "metal_surface_energy_J_per_m2": 2.91, "ceramic_surface_energy_mean_of_both_faces_J_per_m2": 1.98, "first_layer_above_highest_ceramic_atom_angstrom": 1.53, "first_layer_to_nearest_ceramic_atom": {"Ni–O": {"least_angstrom": 1.92, "mean_angstrom": 2.26, "film_atoms": 9, "film_atoms_near_the_least": 6, "near_means_within_angstrom": 0.35}, "Ni–Hf": {"least_angstrom": 2.64, "mean_angstrom": 2.98, "film_atoms": 9, "film_atoms_near_the_least": 4, "near_means_within_angstrom": 0.35}}, "in_the_top_angstrom_of_a_cell_of_the_bare_face": "2 O and 1 Hf", "area_angstrom2": 50.6, "film_principal_strains": [-0.0298, -0.0349], "angle_as_laid_between_film_shortest_in_plane_bond_and_face_shortest_repeat_degrees": 44.8, "k_mesh": [4, 4, 1], "electron_barrier_with_HSE06_edges_eV": 2.07, "ceramic_HSE06_gap_on_its_mesh_eV": 6.14, "barrier_range_over_the_middle_atoms_eV": 0.25, "barrier_definition": "The bulk's HSE06 conduction edge, lined up on the electrostatic potential at the slab's middle atoms, less the slab's r²SCAN+rVV10 Fermi level. The range is the span of those atoms' line-ups. That span is between single sites of a thin, relaxed slab, and isn't the mean's error. In 173 test designs the innermost atoms alone moved the mean by at most about 0.25 eV.", "bulk_HSE06_and_r2SCAN_edges_seconds_on_16_CPUs": 103, "crystals": ["HfO₂ is indexed in Pca21, with a = 5.230 Å, b = 5.018 Å, c = 5.045 Å, as DFT relaxed it. It started from the Materials Project's entry mp-685097, which PET-MAD relaxed first."], "structure_relaxed_by_PET_MAD": {"cell_angstrom": [[5.018, 5.045, 0.0], [-5.018, 5.045, 0.0], [0.0, 0.0, 27.916]], "elements": ["O", "O", "O", "O", "Hf", "Hf", "Hf", "Hf", "O", "O", "O", "O", "O", "O", "O", "O", "Hf", "Hf", "Hf", "Hf", "O", "O", "O", "O", "O", "O", "O", "O", "Hf", "Hf", "Hf", "Hf", "O", "O", "O", "O", "O", "O", "O", "O", "Hf", "Hf", "Hf", "Hf", "O", "O", "O", "O", "Ni", "Ni", "Ni", "Ni", "Ni", "Ni", "Ni", "Ni", "Ni", "Ni", "Ni", "Ni", "Ni", "Ni", "Ni", "Ni", "Ni", "Ni", "Ni", "Ni", "Ni", "Ni", "Ni", "Ni", "Ni", "Ni", "Ni", "Ni", "Ni", "Ni", "Ni", "Ni", "Ni", "Ni", "Ni", "Ni"], "positions_angstrom": [[0.029, 6.309, 5.5], [0.029, 1.264, 5.5], [2.472, 3.974, 5.725], [-2.546, 3.974, 5.725], [1.206, 2.541, 6.446], [1.206, 7.586, 6.446], [3.811, 5.145, 6.627], [-1.207, 5.145, 6.627], [-2.273, 6.712, 7.285], [2.745, 6.712, 7.285], [0.121, 3.818, 7.59], [0.121, 8.863, 7.59], [0.131, 1.307, 8.073], [0.131, 6.352, 8.073], [2.789, 4.288, 8.456], [-2.229, 4.288, 8.456], [-1.204, 7.609, 9.026], [-1.204, 2.564, 9.026], [1.154, 5.08, 9.335], [-3.864, 5.08, 9.335], [-2.871, 6.874, 9.875], [2.147, 6.874, 9.875], [-0.204, 8.826, 10.414], [-0.204, 3.781, 10.414], [-0.204, 6.303, 10.576], [-0.204, 1.258, 10.576], [2.16, 4.321, 11.125], [-2.856, 4.321, 11.119], [1.151, 2.543, 11.619], [1.157, 7.588, 11.615], [3.831, 5.064, 11.941], [-1.178, 5.066, 11.951], [-2.228, 6.821, 12.537], [2.783, 6.795, 12.535], [0.139, 3.783, 12.96], [0.119, 8.817, 12.959], [0.121, 1.236, 13.349], [0.106, 6.284, 13.389], [2.805, 4.289, 13.794], [-2.223, 4.242, 13.718], [-1.252, 7.614, 14.285], [-1.221, 2.566, 14.256], [1.192, 5.07, 14.634], [-3.857, 4.982, 14.549], [-2.709, 6.547, 15.169], [2.265, 6.745, 15.201], [0.071, 8.589, 15.541], [0.061, 3.589, 15.522], [0.837, 12.718, 17.047], [2.576, 11.102, 16.966], [-0.971, 14.307, 17.019], [-0.724, 10.916, 17.147], [1.004, 9.302, 17.091], [-2.508, 12.405, 16.972], [2.522, 14.418, 17.197], [4.24, 12.756, 17.076], [0.736, 15.945, 17.177], [0.801, 14.332, 18.904], [2.533, 12.704, 18.857], [4.141, 11.005, 18.86], [-0.842, 12.632, 18.855], [0.912, 11.01, 18.852], [2.542, 9.284, 18.831], [-2.498, 10.961, 18.918], [-0.769, 9.308, 18.913], [0.876, 7.6, 18.887], [0.855, 12.661, 20.683], [2.528, 10.98, 20.683], [-0.817, 14.343, 20.683], [-0.817, 10.98, 20.683], [0.855, 9.298, 20.683], [-2.49, 12.661, 20.683], [2.528, 14.343, 20.683], [4.201, 12.661, 20.683], [0.855, 16.024, 20.683], [0.855, 14.343, 22.416], [2.528, 12.661, 22.416], [4.201, 10.98, 22.416], [-0.817, 12.661, 22.416], [0.855, 10.98, 22.416], [2.528, 9.298, 22.416], [-2.49, 10.98, 22.416], [-0.817, 9.298, 22.416], [0.855, 7.616, 22.416]]}, "structure_relaxed_by_DFT": {"cell_angstrom": [[5.018, 5.045, 0.0], [-5.018, 5.045, 0.0], [0.0, 0.0, 27.916]], "elements": ["O", "O", "O", "O", "Hf", "Hf", "Hf", "Hf", "O", "O", "O", "O", "O", "O", "O", "O", "Hf", "Hf", "Hf", "Hf", "O", "O", "O", "O", "O", "O", "O", "O", "Hf", "Hf", "Hf", "Hf", "O", "O", "O", "O", "O", "O", "O", "O", "Hf", "Hf", "Hf", "Hf", "O", "O", "O", "O", "Ni", "Ni", "Ni", "Ni", "Ni", "Ni", "Ni", "Ni", "Ni", "Ni", "Ni", "Ni", "Ni", "Ni", "Ni", "Ni", "Ni", "Ni", "Ni", "Ni", "Ni", "Ni", "Ni", "Ni", "Ni", "Ni", "Ni", "Ni", "Ni", "Ni", "Ni", "Ni", "Ni", "Ni", "Ni", "Ni"], "positions_angstrom": [[0.029, 6.309, 5.5], [0.029, 1.264, 5.5], [2.472, 3.974, 5.725], [-2.546, 3.974, 5.725], [1.206, 2.541, 6.446], [1.206, 7.586, 6.446], [3.811, 5.145, 6.627], [-1.207, 5.145, 6.627], [-2.273, 6.712, 7.285], [2.745, 6.712, 7.285], [0.121, 3.818, 7.59], [0.121, 8.863, 7.59], [0.131, 1.307, 8.073], [0.131, 6.352, 8.073], [2.789, 4.288, 8.456], [-2.229, 4.288, 8.456], [-1.204, 7.609, 9.026], [-1.204, 2.564, 9.026], [1.154, 5.08, 9.335], [-3.864, 5.08, 9.335], [-2.871, 6.874, 9.875], [2.147, 6.874, 9.875], [-0.204, 8.826, 10.414], [-0.204, 3.781, 10.414], [-0.204, 6.303, 10.576], [-0.204, 1.258, 10.576], [2.157, 4.341, 11.106], [-2.866, 4.338, 11.111], [1.136, 2.549, 11.645], [1.141, 7.59, 11.646], [3.825, 5.081, 11.956], [-1.196, 5.089, 11.97], [-2.219, 6.863, 12.532], [2.789, 6.831, 12.526], [0.148, 3.829, 12.914], [0.142, 8.859, 12.944], [0.131, 1.28, 13.311], [0.111, 6.334, 13.359], [2.849, 4.328, 13.776], [-2.188, 4.32, 13.75], [-1.242, 7.644, 14.315], [-1.189, 2.612, 14.282], [1.246, 5.146, 14.596], [-3.864, 5.027, 14.549], [-2.806, 6.672, 15.187], [2.262, 6.824, 15.177], [0.144, 8.572, 15.484], [0.2, 3.601, 15.399], [1.12, 12.64, 16.784], [2.812, 10.962, 16.905], [-0.65, 14.356, 16.983], [-0.581, 10.969, 17.077], [1.113, 9.324, 17.081], [-2.284, 12.588, 16.95], [2.739, 14.38, 17.136], [4.417, 12.67, 17.044], [1.034, 15.994, 17.151], [1.052, 14.318, 18.807], [2.735, 12.666, 18.787], [4.386, 10.991, 18.812], [-0.604, 12.655, 18.771], [1.089, 11.004, 18.772], [2.747, 9.288, 18.787], [-2.276, 10.989, 18.828], [-0.593, 9.307, 18.834], [1.078, 7.62, 18.843], [1.066, 12.666, 20.62], [2.739, 10.984, 20.62], [-0.606, 14.348, 20.62], [-0.606, 10.984, 20.62], [1.066, 9.303, 20.62], [-2.279, 12.666, 20.62], [2.739, 14.348, 20.62], [4.412, 12.666, 20.62], [1.066, 16.029, 20.62], [1.066, 14.348, 22.354], [2.739, 12.666, 22.354], [4.412, 10.984, 22.354], [-0.606, 12.666, 22.354], [1.066, 10.984, 22.354], [2.739, 9.303, 22.354], [-2.279, 10.984, 22.354], [-0.606, 9.303, 22.354], [1.066, 7.621, 22.354]]}, "run_times": ["search of a film's placings with PET-MAD (84 atoms): 79 s on 16 vCPUs (AMD EPYC).", "r²SCAN+rVV10 relaxation of a slab, 5 runs (36 to 84 atoms): 54 to 1,443 s each on 16 vCPUs (AMD EPYC, Intel Xeon).", "r²SCAN+rVV10 levels of a slab (84 atoms): 220 s on 16 vCPUs (AMD EPYC)."]}